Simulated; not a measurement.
{"formula": "MgPd5Zn6", "space_group": "Immm", "property": "electric field gradients and quadrupole couplings", "method": {"name": "r²SCAN", "program": "our DFT code", "known_error": "In our tests on 74 crystals, 83 quadrupole couplings of various elements lay typically 10% from the measured ones, and within 25% four times in five, though small ones can be far off."}, "notes": ["The gradients are for atoms at rest. Vzz is the tensor's principal value of largest size. A coupling is the size of eQVzz/h, for the isotope's tabulated quadrupole moment Q (Stone, IAEA, INDC(NDS)-0833, 2021). A site's number counts its element's sites in the structure's order."], "caution": "Some of these results are doubtful; see the notes after them.", "structure": {"cell": {"a": 4.076, "b": 6.976, "c": 12.099}, "sites": [["Mg", "2a", 0, 0, 0], ["Pd", "2d", 0.5, 0, 0.5], ["Pd", "4i", 0, 0, 0.326], ["Pd", "4j", 0.5, 0, 0.1507], ["Zn", "4h", 0, 0.2261, 0.5], ["Zn", "8l", 0, 0.264, 0.1734]], "relaxed_in": "r²SCAN", "starting_structure": "a calculated one from the Alexandria database"}, "values": {"sites": {"Mg": {"Vzz_1e21_V_per_m2": 1.63, "asymmetry": 0.66, "isotope": "25Mg", "quadrupole_coupling_size_MHz": 7.82, "highest_NQR_line_MHz": 2.19}, "Pd1": {"Vzz_1e21_V_per_m2": 4.67, "asymmetry": 0.4, "isotope": "105Pd", "quadrupole_coupling_size_MHz": 74.5, "highest_NQR_line_MHz": 21.7}, "Pd2": {"Vzz_1e21_V_per_m2": 3.8, "asymmetry": 0.57, "isotope": "105Pd", "quadrupole_coupling_size_MHz": 60.7, "highest_NQR_line_MHz": 17.2}, "Pd3": {"Vzz_1e21_V_per_m2": 1.88, "asymmetry": 0.52, "isotope": "105Pd", "quadrupole_coupling_size_MHz": 30.0, "highest_NQR_line_MHz": 8.59}, "Zn1": {"Vzz_1e21_V_per_m2": 2.17, "asymmetry": 0.85, "Vzz_axis": "along a", "isotope": "67Zn", "quadrupole_coupling_size_MHz": 6.39, "highest_NQR_line_MHz": 1.73}, "Zn2": {"Vzz_1e21_V_per_m2": -2.35, "asymmetry": 0.77, "Vzz_axis": "at 18° to its shortest bond (to Pd)", "isotope": "67Zn", "quadrupole_coupling_size_MHz": 6.92, "highest_NQR_line_MHz": 1.9}}}, "ground_state": {"method": "r²SCAN", "program": "our DFT code", "energy_above_hull_meV_per_atom": 32, "magnetic_order": "none"}, "notes_on_the_results": {"notes": ["The gradient at Pd1, Pd2 and Pd3 is what is left of large parts that cancel. In our repeats of gradients over 0.3 × 10²¹ V/m² that passed our other checks, our DFT code's and VASP's sizes differed by over a quarter at 3 of 36 sites of Pd and 12 of 55 of Pt.", "At Mg, Pd1, Pd2 and Pd3, a coarser mesh of k-points may change the gradient by up to a quarter, or by 0.04 × 10²¹ V/m² where it is small.", "Where the asymmetry is near 1, Vzz's sign and axis say little.", "The remaining notes are on the crystal's structure and ground state.", "The crystal's relaxation moved far from the starting structure."]}, "run_times": {"this_property": ["Our DFT code, r²SCAN single point with electric field gradients (12 atoms, 1,080 k-points): 35 s on 16 vCPUs (Intel Xeon).", "Our DFT code, r²SCAN single point with electric field gradients (12 atoms, 480 k-points): 18 s on 4 vCPUs (AMD EPYC).", "Together these used 11 vCPU-minutes."]}}